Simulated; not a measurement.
{"formula": "Rb4K3LiBr8", "space_group": "R-3m", "property": "orbital make-up of the electronic states", "method": {"name": "r²SCAN+rVV10, with Löwdin's projections of the states", "program": "our DFT code", "known_error": "In our tests on 61 crystals, our DFT code and VASP agreed within 0.05 eV on a centre and 1 point on a share nine times in ten, but another choice of orbitals often changes a share by 10 to 60% of itself, and typically moves a centre by 0.1 eV, or by 0.3 for an early metal's d and 0.7 for a metal's p."}, "notes": ["Our DFT code projects the states on free atoms' orbitals, made orthogonal by Löwdin's method, and our own script averages over energy, so counts and shares are approximate.", "A shell's centre is the mean energy of the middle 80% of its filled states, over all its element's atoms, and its marks are the means around their 10% and 90% points. Its count includes its share of the bonds, so a formally empty shell has one too.", "Energies are from the valence-band top, and states are counted down to −17 eV. A shell may have gaps between its marks, so its centre is a mean and needn't be a level. Weight in a distant band can pull a mark far out, and the centre too.", "The shares of the highest filled and the lowest empty state are means over any states that are degenerate with them. Those within 0.3 eV can differ, since a flatter band nearby can outweigh that state.", "These states are calculated without spin–orbit coupling, which would split Br 4p and Rb 4p.", "The remaining notes are on the crystal's structure and ground state.", "The gap of a halide in r²SCAN+rVV10 is typically 25 to 35% too narrow, by our tests."], "caution": "Some of these results are doubtful; see the notes after them.", "values": {"filled_shells": {"Rb 4p": {"electrons_per_atom": 6.0, "centre_eV": -8.82, "lower_mark_eV": -9.3, "upper_mark_eV": -8.6}, "K 3p": {"electrons_per_atom": 6.0, "centre_eV": -11.35, "lower_mark_eV": -11.5, "upper_mark_eV": -11.3}, "Br 4p": {"electrons_per_atom": 5.8, "centre_eV": -0.51, "lower_mark_eV": -1.0, "upper_mark_eV": -0.2}}, "shares_within_0.3_eV_of_the_valence_band_top_percent": {"Br 4p": 98, "the rest": 2}, "shares_within_0.3_eV_of_the_conduction_band_bottom_percent": {"Br 4p": 2, "the rest": 98}, "shares_of_the_highest_filled_state_percent": {"Br 4p": 99, "the rest": 1}, "shares_of_the_lowest_empty_state_percent": {"the rest": 100}}, "structure": {"cell": {"a": 9.278, "c": 22.951}, "sites": [["Rb", "3a", 0, 0, 0], ["Rb", "9e", 0.5, 0, 0], ["K", "9d", 0.5, 0, 0.5], ["Li", "3b", 0, 0, 0.5], ["Br", "6c", 0, 0, 0.2454], ["Br", "18h", 0.1569, 0.8431, 0.5743]], "relaxed_in": "r²SCAN+rVV10", "starting_structure": "a calculated one from the Alexandria database"}, "ground_state": {"method": "r²SCAN+rVV10", "program": "our DFT code", "energy_above_hull_meV_per_atom": 40, "magnetic_order": "none"}, "notes_on_the_results": {"notes": ["The highest energy at which Rb 4p holds most of the states is −8.57 eV, and the next band begins 7.10 eV above that. The highest energy at which K 3p holds most of the states is −11.22 eV, and the next band begins 1.90 eV above that.", "The rest of the states lies in shells that aren't named, such as most elements' outer s, or in no orbital, as between the atoms. At the conduction-band bottom it is so large that the named shells are a poor description. Most metals' empty p shells aren't projected on, so their neighbours' counts and shares take in part of that weight.", "The remaining notes are on the crystal's structure and ground state.", "The crystal's relaxation began in space group C2/m with 16 atoms in the primitive cell, and ended within 0.03 Å of the higher symmetry of space group R-3m."]}, "run_times": {"this_property": ["Our DFT code, r²SCAN+rVV10 single point with density of states (16 atoms, 4×4×4 k-mesh, 8×8×8 k-mesh for the density of states): 68 s on 16 vCPUs (Intel Xeon)."]}}